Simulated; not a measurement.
{"formula": "Cu", "space_group": "Fm-3m", "property": "sound speeds, the Debye temperature, and rough estimates of the thermal conductivity", "method": {"name": "Christoffel's equation for sound, starting from the crystal as relaxed in revPBE+D3", "program": "dft", "run_in": "revPBE+D3", "by_quantity": ["Debye temperature, longitudinal speed of sound, transverse speed of sound: revPBE+D3, from the elastic constants"], "in_general": "The elastic constants, from strained cells in the ground state's own method, give the speeds and the Debye temperature. Cahill's model gives the conductivity of a glass, and Slack's formula a rough one for the crystal, with no scattering calculated and the anharmonicity guessed from Poisson's ratio. In our test on 51 measured crystals, with r²SCAN's elastic constants, Slack's was typically off by a factor of 2.6, either way. The ground state's own program gives the stresses. Our own scripts fit the elastic constants to them, and apply the published formulas."}, "values": {"longitudinal_sound_speed_of_a_polycrystal_in_km/s": 5.35, "shear_sound_speed_of_a_polycrystal_in_km/s": 2.73, "Debye_mean_of_the_sound_speeds_in_km/s": 2.99, "highest_sound_speed_in_any_direction_in_km/s": 5.88, "lowest_sound_speed_in_any_direction_in_km/s": 1.92, "acoustic_impedance_of_a_polycrystal_in_MRayl": 51.4, "Debye_temperature_from_the_elastic_constants_in_K": 400, "least_lattice_thermal_conductivity_at_300_K_by_Cahill's_model_in_W/(m_K)": 1.06, "lattice_thermal_conductivity_at_300_K_by_Slack's_formula_in_W/(m_K)": null}, "structure": {"cell": {"a": 3.529}, "sites": [["Cu", "4a", 0, 0, 0]], "relaxed_in": "revPBE+D3", "starting_structure": "a measured one from the Crystallography Open Database"}, "notes_on_the_results": {"notes": ["Sound, from the elastic constants by the DFT code's revPBE+D3: in a polycrystal 5.35 km/s lengthwise and 2.73 in shear, from a bulk modulus of 180 GPa, a shear modulus of 71.3 GPa and a density of 9.60 g/cm³. Its acoustic impedance is 51.4 MRayl.", "The three waves' speeds in km/s are 4.87, 3.44 and 3.44 along a. Over all directions they range from 1.92 to 5.88.", "Debye temperature: 400 K, from a mean speed of 2.99 km/s, which is over the single crystal's directions and weights the slowest waves most.", "Cahill's model gives 1.06 W/(m K) at 300 K for the conductivity that its lattice would have as a glass, which is roughly the least that it could have.", "In revPBE+D3 it is a metal, whose electrons carry and scatter heat, so Slack's estimate is left out."]}, "run_times": {"this_calculation": ["revPBE+D3 relaxation in a fixed cell for the elastic constants, 2 runs (1 atom, 33×33×33 k-mesh, 1 step): 8 to 10 s each on 4 vCPUs (AMD EPYC)."]}}